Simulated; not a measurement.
{"material": "amorphous SiO₂/largely crystalline HfO₂ with an oxide layer of 50% Bi and 50% Zr", "family": "dipole layers between amorphous silica and largely crystalline hafnia", "design": {"dopant": "Bi", "codopant": "Zr", "share": 50}, "added_cations_1e14_per_cm2": {"Bi": 3.63, "Zr": 3.63}, "method": "Learned potentials made this structure. NEP89 quenched the two films, and PET-MAD relaxed them, and then, with every mass set to 25 u, melted the middle of the stack at 5000 K, held it at 3200 K for 4.5 ps, cooled it to 1400 K in 9 ps and then to 100 K, and relaxed it. r²SCAN at 500 eV (PAW, Γ point, dipole correction) then relaxed it for up to 12 steps, towards 0.12 eV/Å. Atoms tagged 0 stayed where the potentials put them, and those tagged 2 moved as one body. The undoped stacks' and crystalline oxides' values were calculated beforehand in the DFT code, with the same PAW files. A threshold shift is the vacuum step of a blank, which is the same stack with a layer of HfO₂, less this stack's.", "check_against_measurements": "This method missed its check: for six elements, differences between mean shifts were 0.32 V off, where 0.25 was allowed and predicting no change gives 0.44. That supports a large change's direction, and not its size. The other quantities are unchecked. No measured shift was compared for Bi. No measured shift was compared for Zr.", "limits": "There is no silicon channel, gate metal or fixed charge, and the layer was put at the interface by hand. The potentials have no explicit long-range electrostatics. PET-MAD's energies favour large dipoles more than r²SCAN's do, so it probably exaggerates differences between layers. The slab's free faces can set its gap. The melt's height is fixed by an assumed volume for each oxide, which the added thickness mostly repeats.", "note": "This is one small glass. Its step scatters from glass to glass by 0.6 to 1.2 V, depending on the layer, so only the mean of many is a prediction. A state's shares are as the DFT code divides it among the atoms, and another division would give other shares.", "zero_of_the_shifts": "The blank only adds HfO₂ to HfO₂, which should shift nothing, yet its vacuum step lies 0.26 ± 0.05 V from that of the stack with no layer, for an unknown cause. So the zero of these shifts is unsure by about that much, and those from the blank were mostly more negative than the measured ones.", "threshold_shift_of_all_cells_V": {"mean": -0.333, "standard_error": 0.068, "cells": 127, "mean_from_the_stack_with_no_layer": -0.069}, "r2SCAN": {"vacuum_step_hafnia_less_silica_eV": -1.973, "slab_gap_eV": 3.334, "highest_filled_state_shares": {"Si": 0.01, "O": 0.83, "Hf": 0.02, "Bi": 0.13, "Zr": 0.01}, "lowest_empty_state_shares": {"Si": 0.01, "O": 0.42, "Hf": 0.06, "Bi": 0.49, "Zr": 0.02}, "threshold_shift_V": 0.706, "largest_force_left_eV_per_angstrom": 0.046, "dopants": {"Bi": {"effective_coordination_number": 4.58, "oxygen_bond_angstrom": 2.274, "share_of_its_oxygens_on_Si": 0.06, "share_of_its_oxygens_on_Hf": 0.94}, "Zr": {"effective_coordination_number": 5.15, "oxygen_bond_angstrom": 2.07, "share_of_its_oxygens_on_Si": 0.29, "share_of_its_oxygens_on_Hf": 0.71}}, "Si_O_Si_bridges": 43, "oxygens_on_one_Si": 10, "O_O_bonds": 0}, "structure_from_the_learned_potentials": {"cell_angstrom": [10.5, 10.5, 30.0], "elements": "Si O Si O O O O O O Si O O Si O O O Si O O O Si O O O Si O O O O O Si O Si Si Si Si Si Si O O O O O Si Si O O O Si O O Si O Si Si O O Si O Si O O O O Si O O O O O Si O O O O Hf O O O O Hf O O Hf O Hf Hf O O O O O Hf O Hf O Hf O Hf Hf Hf O Hf O Hf O Hf O Hf O O Hf O O Hf O Hf O O O O O O Hf Hf Hf Hf O O O O Hf O O O O O O O O O Hf O O Bi O O O Zr Zr O O O O O Zr O O Bi O O Zr Bi Bi O O", "tags": "1101011001111011100000001111101011110001110010010010100110011011100100011222211212221212111121121112121222112221121122111211122112222222111122121111111111111111111111", "positions_angstrom": [[8.566, 1.723, 11.935], [7.621, 0.86, 12.954], [9.562, 9.841, 6.786], [7.638, 9.078, 16.542], [8.583, 8.67, 6.178], [8.989, 2.922, 12.947], [0.953, 3.812, 12.673], [3.155, 3.699, 8.342], [9.185, 4.072, 6.082], [1.815, 7.824, 12.26], [1.521, 0.051, 9.996], [1.171, 2.119, 14.726], [7.2, 7.744, 10.019], [2.905, 9.26, 8.074], [4.134, 9.86, 10.251], [5.761, 3.718, 10.087], [2.673, 9.432, 9.728], [1.441, 1.63, 7.777], [7.373, 2.01, 6.261], [2.531, 6.176, 7.791], [7.741, 3.559, 6.712], [5.068, 5.57, 8.071], [2.299, 7.861, 5.851], [6.284, 1.317, 8.532], [1.818, 2.6, 13.299], [1.212, 2.687, 10.028], [9.914, 1.048, 11.325], [2.687, 6.632, 12.942], [3.795, 2.667, 16.108], [8.574, 0.166, 7.803], [6.071, 1.042, 13.544], [7.752, 3.458, 8.368], [5.155, 9.526, 11.462], [6.804, 2.653, 9.424], [5.366, 5.192, 10.727], [4.396, 3.346, 14.712], [7.122, 0.737, 7.276], [2.515, 6.272, 6.174], [0.587, 4.054, 7.797], [1.83, 1.394, 12.228], [5.347, 5.272, 12.326], [3.818, 5.483, 10.2], [2.121, 0.061, 5.873], [1.067, 1.28, 6.208], [9.286, 6.84, 11.928], [4.037, 5.784, 5.697], [10.129, 0.573, 5.874], [2.243, 8.188, 10.707], [3.575, 5.255, 8.626], [0.416, 9.106, 7.298], [6.358, 6.389, 10.257], [7.108, 8.424, 6.877], [8.278, 7.073, 13.159], [5.492, 5.781, 6.511], [1.964, 9.177, 6.748], [6.572, 9.06, 10.756], [5.238, 0.452, 12.279], [1.657, 3.068, 8.513], [7.347, 8.009, 8.437], [9.933, 4.259, 12.978], [8.704, 7.5, 10.571], [6.373, 9.893, 6.718], [4.781, 8.328, 12.462], [1.848, 9.018, 13.38], [0.972, 1.289, 10.863], [0.985, 2.749, 5.499], [1.237, 5.369, 5.626], [7.68, 2.141, 10.67], [6.233, 7.219, 6.245], [6.572, 4.59, 6.185], [0.334, 4.105, 6.196], [9.825, 4.666, 14.539], [5.561, 6.664, 18.785], [2.401, 8.145, 22.68], [0.638, 3.211, 24.496], [4.15, 7.031, 22.967], [5.895, 5.625, 22.482], [0.64, 1.496, 20.744], [4.069, 6.829, 20.873], [7.654, 0.404, 24.432], [5.797, 5.533, 20.392], [4.146, 3.215, 24.494], [0.644, 0.402, 24.438], [4.143, 1.78, 22.969], [9.422, 5.224, 11.806], [0.65, 7.028, 22.974], [9.533, 5.498, 20.388], [7.641, 3.214, 24.492], [7.668, 6.389, 20.778], [4.495, 4.943, 14.97], [3.17, 10.333, 15.75], [2.278, 1.422, 18.628], [9.392, 4.364, 24.069], [7.706, 1.475, 20.802], [4.078, 8.064, 19.164], [2.388, 0.368, 22.484], [9.346, 0.052, 20.277], [8.839, 1.205, 15.542], [4.914, 9.192, 15.893], [2.391, 4.363, 24.069], [2.363, 0.128, 20.283], [5.893, 2.896, 22.674], [0.674, 8.002, 18.974], [4.142, 5.655, 24.435], [0.639, 1.778, 22.967], [4.156, 8.463, 24.496], [9.347, 10.229, 16.674], [0.735, 6.819, 20.75], [5.894, 4.365, 24.063], [7.649, 8.464, 24.493], [5.9, 8.148, 22.672], [2.133, 1.528, 16.462], [0.723, 4.27, 20.722], [9.392, 5.624, 22.488], [2.403, 5.352, 20.377], [9.56, 9.2, 18.543], [9.402, 9.616, 24.065], [9.403, 8.146, 22.68], [4.105, 1.536, 20.727], [5.912, 0.043, 14.808], [7.516, 9.429, 20.104], [0.654, 8.461, 24.501], [9.928, 9.033, 15.131], [0.603, 2.855, 19.19], [7.71, 2.613, 18.686], [7.645, 1.78, 22.963], [5.902, 9.613, 24.064], [9.223, 3.771, 19.432], [9.354, 1.242, 18.62], [5.897, 0.371, 22.482], [7.64, 5.656, 24.441], [7.649, 7.031, 22.968], [4.146, 0.404, 24.437], [2.391, 2.892, 22.684], [9.398, 0.371, 22.477], [2.386, 5.62, 22.486], [4.254, 9.545, 20.506], [2.552, 6.637, 18.707], [4.118, 4.313, 20.584], [6.392, 3.94, 19.39], [0.644, 5.653, 24.446], [2.401, 9.614, 24.069], [6.108, 1.298, 18.654], [9.392, 2.898, 22.675], [2.374, 5.98, 16.605], [0.991, 7.564, 16.836], [5.887, 7.732, 14.875], [9.629, 6.595, 18.75], [9.519, 3.033, 15.714], [5.957, 0.247, 20.339], [5.707, 2.533, 14.099], [5.209, 9.089, 17.852], [2.231, 4.06, 18.756], [0.515, 2.851, 17.1], [3.359, 7.669, 15.662], [1.53, 8.996, 15.339], [0.253, 7.415, 12.19], [8.041, 3.412, 16.936], [4.258, 2.865, 18.952], [0.846, 10.468, 16.657], [0.597, 9.492, 20.505], [4.581, 6.598, 13.596], [7.603, 7.896, 18.411], [7.824, 8.811, 14.201], [2.392, 9.178, 18.811], [3.309, 3.096, 13.537]]}, "structure_after_r2SCAN": {"cell_angstrom": [10.5, 10.5, 30.0], "elements": "Si O Si O O O O O O Si O O Si O O O Si O O O Si O O O Si O O O O O Si O Si Si Si Si Si Si O O O O O Si Si O O O Si O O Si O Si Si O O Si O Si O O O O Si O O O O O Si O O O O Hf O O O O Hf O O Hf O Hf Hf O O O O O Hf O Hf O Hf O Hf Hf Hf O Hf O Hf O Hf O Hf O O Hf O O Hf O Hf O O O O O O Hf Hf Hf Hf O O O O Hf O O O O O O O O O Hf O O Bi O O O Zr Zr O O O O O Zr O O Bi O O Zr Bi Bi O O", "tags": "1101011001111011100000001111101011110001110010010010100110011011100100011222211212221212111121121112121222112221121122111211122112222222111122121111111111111111111111", "positions_angstrom": [[8.751, 1.711, 11.843], [7.835, 0.849, 12.863], [9.562, 9.841, 6.786], [7.988, 8.928, 16.286], [8.583, 8.67, 6.178], [9.3, 2.88, 12.849], [1.266, 3.806, 12.492], [3.155, 3.699, 8.342], [9.185, 4.072, 6.082], [1.966, 7.731, 12.125], [1.606, -0.043, 9.967], [1.447, 2.107, 14.537], [7.264, 7.679, 10.0], [2.905, 9.26, 8.074], [4.232, 9.835, 10.234], [5.782, 3.653, 10.091], [2.778, 9.375, 9.7], [1.441, 1.63, 7.777], [7.373, 2.01, 6.261], [2.531, 6.176, 7.791], [7.741, 3.559, 6.712], [5.068, 5.57, 8.071], [2.299, 7.861, 5.851], [6.284, 1.317, 8.532], [2.102, 2.574, 13.113], [1.241, 2.649, 10.016], [10.046, 0.958, 11.244], [2.789, 6.546, 12.884], [4.052, 2.552, 15.888], [8.574, 0.166, 7.803], [6.315, 1.013, 13.462], [7.752, 3.458, 8.368], [5.254, 9.505, 11.444], [6.845, 2.626, 9.422], [5.413, 5.139, 10.691], [4.652, 3.298, 14.544], [7.122, 0.737, 7.276], [2.515, 6.272, 6.174], [0.587, 4.054, 7.797], [2.034, 1.333, 12.101], [5.453, 5.218, 12.29], [3.859, 5.447, 10.202], [2.121, 0.061, 5.873], [1.067, 1.28, 6.208], [9.45, 6.734, 11.808], [4.037, 5.784, 5.697], [10.129, 0.573, 5.874], [2.407, 8.053, 10.578], [3.575, 5.255, 8.626], [0.416, 9.106, 7.298], [6.414, 6.329, 10.22], [7.108, 8.424, 6.877], [8.494, 6.867, 13.101], [5.492, 5.781, 6.511], [1.964, 9.177, 6.748], [6.673, 8.979, 10.797], [5.413, 0.428, 12.243], [1.657, 3.068, 8.513], [7.347, 8.009, 8.437], [10.244, 4.229, 12.805], [8.776, 7.418, 10.511], [6.373, 9.893, 6.718], [4.82, 8.33, 12.447], [2.043, 8.997, 13.148], [1.093, 1.217, 10.796], [0.985, 2.749, 5.499], [1.237, 5.369, 5.626], [7.814, 2.165, 10.628], [6.233, 7.219, 6.245], [6.572, 4.59, 6.185], [0.334, 4.105, 6.196], [10.194, 4.657, 14.364], [5.92, 6.504, 18.477], [2.781, 7.961, 22.377], [1.018, 3.028, 24.192], [4.53, 6.847, 22.664], [6.276, 5.441, 22.178], [1.009, 1.319, 20.473], [4.435, 6.662, 20.568], [8.034, 0.221, 24.129], [6.173, 5.381, 20.088], [4.526, 3.032, 24.191], [1.025, 0.218, 24.135], [4.524, 1.596, 22.666], [9.682, 5.137, 11.611], [1.03, 6.844, 22.671], [9.913, 5.323, 20.098], [8.022, 3.03, 24.188], [8.05, 6.228, 20.472], [4.677, 4.886, 14.895], [3.427, 10.225, 15.5], [2.617, 1.269, 18.36], [9.772, 4.18, 23.765], [8.07, 1.274, 20.51], [4.428, 7.894, 18.864], [2.768, 0.184, 22.18], [9.678, -0.145, 19.992], [9.11, 1.151, 15.364], [5.161, 9.12, 15.681], [2.772, 4.179, 23.766], [2.721, -0.046, 19.994], [6.274, 2.712, 22.37], [1.028, 7.844, 18.68], [4.523, 5.471, 24.132], [1.02, 1.594, 22.663], [4.536, 8.279, 24.192], [9.636, 10.153, 16.447], [1.115, 6.658, 20.456], [6.275, 4.181, 23.76], [8.03, 8.28, 24.19], [6.281, 7.964, 22.369], [2.408, 1.413, 16.23], [1.104, 4.11, 20.458], [9.773, 5.44, 22.185], [2.776, 5.194, 20.075], [9.89, 9.005, 18.269], [9.783, 9.432, 23.761], [9.784, 7.962, 22.377], [4.476, 1.363, 20.422], [6.195, 0.014, 14.724], [7.856, 9.232, 19.779], [1.035, 8.277, 24.198], [10.203, 8.987, 14.86], [0.962, 2.697, 18.95], [8.079, 2.464, 18.401], [8.025, 1.596, 22.659], [6.283, 9.429, 23.761], [9.576, 3.57, 19.228], [9.695, 1.054, 18.343], [6.278, 0.187, 22.178], [8.021, 5.473, 24.138], [8.03, 6.847, 22.665], [4.527, 0.221, 24.134], [2.771, 2.708, 22.38], [9.779, 0.187, 22.174], [2.766, 5.436, 22.182], [4.608, 9.362, 20.223], [2.912, 6.47, 18.379], [4.493, 4.152, 20.286], [6.78, 3.768, 19.155], [1.024, 5.469, 24.142], [2.782, 9.43, 23.766], [6.488, 1.142, 18.358], [9.772, 2.714, 22.372], [2.605, 5.814, 16.295], [1.269, 7.45, 16.563], [6.15, 7.666, 14.689], [10.046, 6.372, 18.437], [9.839, 2.971, 15.469], [6.315, 0.057, 20.019], [5.997, 2.523, 13.989], [5.532, 8.995, 17.608], [2.595, 3.893, 18.482], [0.805, 2.743, 16.886], [3.63, 7.546, 15.43], [1.772, 8.892, 15.097], [0.39, 7.378, 12.054], [8.398, 3.395, 16.721], [4.625, 2.711, 18.664], [1.129, 10.356, 16.428], [0.952, 9.324, 20.212], [4.719, 6.581, 13.522], [8.003, 7.66, 18.071], [8.079, 8.692, 13.996], [2.745, 9.017, 18.518], [3.609, 3.038, 13.332]]}, "run_times": ["melt and quench of 2 cells with the learned potential PET-MAD, 64 runs (166 atoms): 2,964 to 5,564 s each on 4 vCPUs (AMD EPYC).", "r²SCAN relaxation, 128 runs (166 atoms): 110 to 725 s each on 16 vCPUs (AMD EPYC, Intel Xeon).", "HSE06 single point, 4 runs (166 atoms): 494 to 808 s each on 16 vCPUs (AMD EPYC, Intel Xeon)."]}